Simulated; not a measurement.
{"formula": "SiC", "space_group": "F-43m", "property": "point defect", "of": {"defect": "Ni on C's site"}, "method": {"name": "HSE06 supercell at one k-point, with the atoms relaxed from where r²SCAN left them after a search in PBEsol, and corrected for its size, with r²SCAN's changes of energy in a larger supercell of 144 atoms", "program": "VASP 6.6.1, with our DFT code for the band gap and the permittivities, and pydefect 0.10.1 for the correction", "known_error": "Twelve levels of V to Ni in five semiconductors, none an oxide or halide, lay 0.2 eV too near the valence band on average and up to 0.75; those tests had no larger supercell and no relaxation in the hybrid. This method failed a later check on 3d metals on a host atom's site, though it would have passed without the cases in Ge. It missed 10 of 29 measured levels, and we allowed at most a fifth. With each missed one put at a band edge, it was off by 22% of the gap on average, and a guess of mid-gap by 22%. That leaves out 16 more, which it hadn't settled or hadn't been run for. Of the 14 in hosts other than Ge it missed 1, and was off by 9%, against that guess's 22%."}, "notes": ["VASP then relaxed the perfect cell and eight of the defect's structures in HSE06, on the same lattice. The perfect cell's atoms hardly moved. The valence-band top is the perfect cell's highest level, moved by r²SCAN's step from its k-point to the true top, and the gap of 2.2 eV is HSE06's by our DFT code.", "Where Ni has a partly filled d or f shell, its levels are less sure, since its starting structures and spins come from semilocal functionals, and a hybrid too can misplace such a shell.", "Only the nearest neighbours are listed, so longer bonds may be left out.", "The remaining notes are on the crystal's structure and ground state.", "The gap in r²SCAN is typically 20 to 30% too narrow, by our tests."], "caution": "Some of these results are doubtful; see the notes after them.", "structure": {"cell": {"a": 4.356}, "sites": [["Si", "4a", 0, 0, 0], ["C", "4c", 0.25, 0.25, 0.25]], "relaxed_in": "r²SCAN", "starting_structure": "a measured one from the Crystallography Open Database"}, "values": {"host_band_gap_eV": 2.23, "stable_charges": [2, 1, 0], "transition_levels": [{"charges": "+2/+1", "above_valence_band_eV": 1.72, "below_conduction_band_eV": 0.51}, {"charges": "+1/0", "above_valence_band_eV": 2.02, "below_conduction_band_eV": 0.21}], "capture_of_a_carrier": {"charge_before": 1, "captures": "hole", "zero_phonon_line_eV": 1.72, "relaxation_energy_eV": 0.75, "mean_phonon_energy_meV": 49, "huang_rhys_factor": null, "classical_barrier_to_nonradiative_capture_eV": 0.31, "emission_peak_if_radiative_eV": 0.97, "emission_width_at_300_K_eV": 0.53}}, "ground_state": {"method": "r²SCAN", "program": "our DFT code", "energy_above_hull_meV_per_atom": 0, "magnetic_order": "none"}, "notes_on_the_results": {"notes": ["Charges from +2 to −4 were calculated, in a supercell of 72 atoms whose images lie 9.7 Å apart. There, at one mean-value k-point, away from Γ, VASP relaxed 38 defect structures with PBEsol, and then, with r²SCAN, the best at each charge that the defect held. A relaxation stops, often at its first step in the second functional, once it is predicted to gain under 4 meV more in the first or 8 meV in the second, and that gain is counted. One that runs out of steps may have up to 50 meV left. The size correction (after Kumagai and Oba) uses a static permittivity of 9.8.", "With r²SCAN, VASP also relaxed the states that are stable or nearly so in a larger supercell, of 144 atoms whose images lie 12.7 Å apart, and corrected them likewise. That changed their energies by −0.11 eV at +2, −0.08 eV at +1 and +0.08 eV at 0. HSE06 wasn't run in that cell, and its energies at those charges are given the same changes.", "As the Fermi level rises through the gap, the defect's charge goes from +2 to +1, then 0. (+2/+1) lies 1.72 eV above the valence-band top and 0.51 eV below the conduction-band bottom. (+1/0) lies 2.02 eV above the valence-band top and 0.21 eV below the conduction-band bottom. No negative state was found to be stable in the gap (though the crossing (0/−1) lies only 0.45 eV inside the conduction band).", "Counting from the valence-band top, the study from r²SCAN's energies, in the same gap, has (+2/+1) at 1.63 eV; (+1/0) unsettled at 2.07 eV. That study's energy at a charge of +1 isn't plain r²SCAN's, whose self-interaction tends to spread a carrier. The trapped electron's energy is taken from its orbital, as calculated in the same structure without that carrier. Not all of that study's levels are settled.", "At a charge of 0, it has 4 Si at 2.07 to 2.15 Å, where C had 4 Si at 1.89 Å, and lies 0.3 Å off the site. At a charge of +1, with one unpaired electron and 61% of the atoms' spin on one Ni and two Si, it has 4 Si at 2.11 to 2.16 Å, where C had 4 Si at 1.89 Å. At a charge of +2, it has 3 C at 2.12 Å and 6 Si at 2.13 to 2.56 Å, where C had 4 Si at 1.89 Å (of which 1 Si is now 3.43 Å away), and lies 1.4 Å off the site.", "In HSE06 some of the charge is in a band at a charge of −3 and −4, so those are left out.", "The defect's own relaxation in HSE06 gained 0.00 eV at +2, 0.01 eV at +1, 0.01 eV at 0, 0.02 eV at −1 and 0.02 eV at −2. With self-interaction taken out, the study in r²SCAN traps an electron 0.60 eV from the conduction-band bottom, at a charge of +1. Methods can differ by half an eV or more on such a carrier, even on one structure.", "At a charge of +1 the defect can capture a hole from the valence-band top, which frees 1.72 eV. The atoms then move, by 9.7 amu^½ Å in mass-weighted distance, and give 0.75 eV to phonons, so the emission peaks at 0.97 eV. Of that relaxation, 0.12 eV is the correction for the cell's size, mostly for the ions' polarisation beyond it. The motion and its forces are only those within the cell. By the forces that set off that motion, the phonons' mean energy is 49 meV, and so the Huang–Rhys factor is 15. That makes the band 0.45 eV wide at half its height in the cold, and 0.53 eV at 300 K. The two states' parabolas cross 0.31 eV up, which is the classical barrier to capture without light. Any error in HSE06's gap passes into these energies. Stiff modes rule the phonons' mean energy, and far softer ones the atoms' motion, so that Huang–Rhys factor can't be trusted. This isn't the light of a transition within Ni's own d or f shells, which wasn't calculated. In our one test, HSE06 put the emission of C in GaN 0.6 eV too low.", "This defect has settled charges or levels only in HSE06, so no other functional confirms them. The defect wasn't calculated in DD-RSH-CAM.", "Across a series of dopants on C's site in this crystal, r²SCAN, HSE06 and DD-RSH-CAM only partly agree on the trend of the levels that all three give as values. Among 7 dopants, 14 pairs of those levels have the same charges and lie at least 5% of the gap apart in some functional, and all three put 10 of these pairs in the same order. That leaves out any level that one of them doesn't settle, on which they may agree less. On whether a dopant can turn positive, negative, both or neither anywhere in the gap, they agree for 7 of the 7 whose stable charges all three give."]}, "run_times": {"this_property": ["Our DFT code, r²SCAN single point (2 atoms, 432 k-points): 3 s on 4 vCPUs (AMD EPYC).", "Our DFT code, HSE06 single point with band energies (2 atoms, 432 k-points, bands at 1 k-point): 4 s on 16 vCPUs (AMD EPYC).", "Our DFT code, r²SCAN single point with band energies (2 atoms, 10×10×10 k-mesh, bands at 4 k-points): 3 s on 4 vCPUs (AMD EPYC).", "Our DFT code, r²SCAN DFPT Γ-point phonons, permittivity and Born charges with their ground state (2 atoms, 432 k-points, further k-points of its own for the field's response): 5 s on 4 vCPUs (AMD EPYC).", "pydefect, finite-size charge corrections, 58 runs: 1 to 3 s each on 4 vCPUs, summing to 2.0 min.", "Its runs, timed or not, include those on the perfect crystal, and the semilocal search for the defect's structures."]}}